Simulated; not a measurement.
{"formula": "BaMn3O6", "space_group": "C2/m", "property": "Bader charges", "method": {"name": "r²SCAN+U (U = 1.7 eV on Mn), with Bader's analysis of the density", "program": "our DFT code", "known_error": "In our tests on over 100 crystals, our DFT code's and VASP's mean charges of an element differed by 0.01 e in the median, and by about 0.3 e at most, in perchlorates, where our DFT code's match a calculation with all the electrons."}, "notes": ["Sites are numbered by element in the order of the structure's list, and are given only where an element's atoms differ by 0.05 e or more.", "A Bader charge is not an oxidation state: in a salt it's usually smaller, and in an alloy it also counts how the atoms share the space.", "Our own script averages the atoms' charges, and gives any maximum of the density on a bond between two like atoms of a non-metal or metalloid to those atoms.", "Electrons between the atoms, as in an electride, count as an atom's unless the density has a maximum there.", "The remaining notes are on the crystal's structure and ground state.", "r²SCAN+U can choose the wrong magnetic order, or give one to a crystal that really has none."], "caution": "The crystal's structure or ground state is in some doubt; see the notes after the results.", "values": {"mean_charges_e": {"Ba": 1.59, "Mn": 1.86, "O": -1.19}, "charges_of_unlike_sites_e": {"Mn1": 1.83, "Mn2": 1.9, "Mn3": 1.85, "O1": -1.23, "O2": -1.22, "O3": -1.19, "O4": -1.2, "O5": -1.14, "O6": -1.18, "O7": -1.23}, "mean_basin_volumes_Å3": {"Ba": 21.5, "Mn": 7.5, "O": 12.2}}, "structure": {"cell": {"a": 20.867, "b": 3.996, "c": 5.682, "beta": 98.04}, "sites": [["Ba", "4i", 0.4319, 0, 0.2155], ["Mn", "4i", 0.0633, 0, 0.2821], ["Mn", "4i", 0.2063, 0, 0.3521], ["Mn", "4i", 0.2058, 0, 0.8511], ["O", "2a", 0, 0, 0], ["O", "2c", 0, 0, 0.5], ["O", "4i", 0.1441, 0, 0.5636], ["O", "4i", 0.1453, 0, 0.0742], ["O", "4i", 0.2711, 0, 0.6356], ["O", "4i", 0.2737, 0, 0.1386], ["O", "4i", 0.4357, 0, 0.7187]], "relaxed_in": "r²SCAN+U (U = 1.7 eV on Mn)", "starting_structure": "a calculated one from the Materials Project"}, "ground_state": {"method": "r²SCAN+U", "program": "our DFT code", "energy_above_hull_meV_per_atom": 57, "magnetic_order": "ferromagnetic", "kind_of_order_is_decided_in_this_method": false}, "notes_on_the_results": {"notes": ["The remaining notes are on the crystal's structure and ground state.", "The magnetic order is undecided, since the lowest states are too close to rank with confidence.", "The crystal comes out as a metal with its U, which suits insulators: a U favours moments, and an order of charges or orbitals that would open a gap can be missed."]}, "run_times": {"this_property": ["Our DFT code, r²SCAN+U single point with Bader charges (20 atoms, 405 k-points, spin-polarised): 59 s on 16 vCPUs (AMD EPYC)."]}}